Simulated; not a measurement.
{"formula": "K2CoI4", "space_group": "P2_1/m", "property": "band gap", "method": {"name": "HSE06, without phonons or spin–orbit coupling, but for the values that name the coupling", "program": "dft", "known_error": "In our tests on 44 magnetic insulators of 3d metals, HSE06 missed the measured gap, mostly an edge of absorption, by 0.7 eV on average, and was usually too wide."}, "notes": ["Whether the gap is direct is judged in the zone of the magnetic cell, which is twice as large as the crystal's primitive cell and folds its bands.", "Excitations within a partly filled d shell can absorb light far below this gap.", "That is with the moments along c, and is only an estimate, since a magnet's band edges may be other states in the two methods.", "The remaining notes are on the crystal's structure and ground state.", "r²SCAN+U+rVV10 can choose the wrong magnetic order, or give one to a crystal that really has none."], "caution": "The crystal's structure or ground state is in some doubt; see the notes after the results.", "values": {"band_gap_eV": 3.38, "gap_type": "indirect", "least_direct_gap_eV": 3.43, "band_gap_with_spin_orbit_eV": 3.19, "sizes_of_the_largest_moments_within_atomic_spheres_μB": {"Co": 2.6}}, "structure": {"cell": {"a": 7.754, "b": 7.987, "c": 9.463, "beta": 108.01}, "sites": [["K", "2e", 0.2246, 0.25, 0.0544], ["K", "2e", 0.2591, 0.25, 0.5669], ["Co", "2e", 0.7804, 0.25, 0.1994], ["I", "2e", 0.5863, 0.25, 0.3808], ["I", "2e", 0.5963, 0.25, 0.9171], ["I", "4f", -0.0031, 0.0036, 0.7413]], "relaxed_in": "r²SCAN+U+rVV10 (U = 2.3 eV on Co)", "starting_structure": "a calculated one from the Materials Project"}, "ground_state": {"method": "r²SCAN+U+rVV10", "program": "dft", "energy_above_hull_meV_per_atom": 0, "band_gap_eV": 2.56, "band_gap_with_spin_orbit_eV": 2.37, "magnetic_order": "antiferromagnetic"}, "notes_on_the_results": {"notes": ["The gap with spin–orbit coupling is HSE06's, less the 0.19 eV that the coupling takes from the gap in r²SCAN+U+rVV10 on this structure.", "The remaining notes are on the crystal's structure and ground state.", "The ground state's band edges weren't searched for again with spin–orbit coupling, so its gap with that may be too wide."]}, "run_times": {"this_property": ["HSE06 single point with band energies (28 atoms, 9 k-points, bands at 3 k-points, spin-polarised): 59 s on 32 vCPUs (AMD EPYC)."]}}